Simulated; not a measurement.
{"step": "SiI3* → SiI2* + I*", "face": "CsCl-type RuSi(110)", "about": "Part of a network of reactions for the thermal atomic layer deposition of RuSi on itself. The slab was cut from the crystal at rev-vdW-DF2's lattice (a = 2.931 Å), and is 6.3 Å thick, with its lowest 50% of atoms held and Ru and Si outermost. In rev-vdW-DF2 it had the lowest surface energy of 8 endings of 5 low-index faces that aren't polar, each in its smallest cell, at chemical potentials midway between those of the film's equilibria with its two neighbouring solids. In rev-vdW-DF2's tests of this slab with Cl, CO and an adatom, a finer k-mesh than the energies' moved an energy of adsorption by up to 0.03 eV (1.5%), a wider cell (where the site was the same) by 0.02 eV (1.1%), and more held layers by 0.04 eV (2.2%), where the percentages are of those energies' mean size. The film is taken to be this form of the crystal, though it may grow in another, or be amorphous.", "method": "Plane-wave PAW DFT in our DFT code. rev-vdW-DF2 made the structures and vibrations, from starts that learned potentials proposed, and r²SCAN+rVV10, optB88-vdW and RPBE are single points on those structures. optB88-vdW is close kin to rev-vdW-DF2, so their agreement shows little, and RPBE has no dispersion, so it binds large fragments too weakly. A star marks what is adsorbed. Each fragment is alone in its cell on a clean face, where a film that grows is crowded and rough. Energies are electronic, with no zero-point energy unless they say so. The slab is Ru32Si32, with its lowest 32 atoms held, in a cell of 0.97 nm² by 25 Å, with a dipole correction. Its k-mesh is 2×2 shifted for structures and 3×3 for energies, which are extrapolated from a Gaussian smearing of 0.2 eV. Each energy had a search for lower electronic states. rev-vdW-DF2's also tested for a magnet, and the other methods have spin only where it found one. Wavenumbers are with the slab held still, so by the reduced mass the stretch of a bond to one of its atoms is too low, by up to about half where that atom is much the lighter. Reactants and products are each at their lowest found, and apart, from runs that aren't among those timed here. Atoms count as bonded within 1.22 times the sum of their covalent radii plus 0.1 Å, and hollows of different stacking aren't told apart.", "search": "The learned potential PET-MAD began 18 scans and 40 guesses with the bonds half made, and refined the lowest, which it also tried at 24 other places. Another learned potential climbed from 32 copies of the lowest tops. DFT tried 3 of the lowest paths, and a lower one may exist. Moves between sites and conformers are taken to be faster than the step. One calculator jumped between all these structures, which is the likely cause of any warning on its trajectory's energy.", "known_errors": ["Against 15 barriers of small molecules on Ru, Rh, Ir and NiAl, derived from measurements (three are those of functionals that match molecular beams, one of them RPBE), the mean absolute error was 0.41 eV (46% of the mean size) in rev-vdW-DF2, 0.50 (55%) in r²SCAN+rVV10, 0.35 (39%) in optB88-vdW and 0.16 (18%) in RPBE. On average rev-vdW-DF2 put the 7 from the gas 0.56 eV (77%) too low, the 5 splittings on the surface 0.29 eV (31%) too low and the 3 recombinations 0.28 eV (22%) too high. In rev-vdW-DF2, 29 differences between them of over 0.2 eV (0.87 on average) were 58% off, and 86% had the right sign. So rev-vdW-DF2 missed our pass mark (0.2 eV and 25%, with differences under 50% off and 85% right in sign). RPBE met it. Trends between faces are barely tested. No measured case had a halogen, a precursor or a large ligand, or was on Mo or a silicide.", "A random 162 steps were searched again on PET-MAD alone, about three times as hard and from another seed. In rev-vdW-DF2 its top was over 0.1 eV lower (about 14% of a typical barrier) in 24, and that much higher in 11. Only 10 of the lower ones were converged saddles that lead to the products, and those were at most 0.5 eV lower.", "As a test of the program alone, VASP made r²SCAN+rVV10 single points on the same structures for 1099 steps of smaller fragments without spin. Its barriers differed from our DFT code's by a mean 0.004 eV (0.6% of their mean size), and by at most 0.03."], "outcome": "The top is a saddle that was converged on DFT's forces, with a negative curvature along its mode. DFT relaxations from its two sides gave the structures before and after it. Those could stop at 0.05 eV/Å, so either may be a shelf and no true minimum.", "top_above_the_reactants_eV": {"rev-vdW-DF2": 0.14, "r²SCAN+rVV10": 0.33, "optB88-vdW": 0.14, "RPBE": 0.48, "range": "0.34 eV, 125% of their mean size (0.19 eV without RPBE)"}, "reaction_energy_eV": {"rev-vdW-DF2": 0.02, "r²SCAN+rVV10": 0.16, "optB88-vdW": 0.07, "RPBE": 0.29, "range": "0.27 eV, 200% of their mean size (0.14 eV without RPBE)", "signs": "too near zero to tell"}, "rates": {"about": "By transition-state theory, at kT/h over the highest in free energy of the top and the two sides, with no tunnelling, diffusion or count of equivalent paths. Where two fragments meet, a constant is per site, and is to be multiplied by both coverages. The adsorbate's atoms vibrate harmonically on a rigid slab, with imaginary modes and those under 50 cm⁻¹ raised to that, which understates the entropy of what is loosely bound.", "°C": [200, 300, 400], "forward": {"rev-vdW-DF2_zero_point_change_to_the_top_eV": -0.02, "rev-vdW-DF2_prefactor_over_the_top_at_300_°C_per_s": "4.6e+12", "log10_rate_constant_per_s": {"rev-vdW-DF2": [11.3, 11.6, 11.8], "r²SCAN+rVV10": [9.4, 10.0, 10.4], "optB88-vdW": [11.4, 11.6, 11.8], "RPBE": [7.8, 8.6, 9.3], "range": [3.6, 3.0, 2.5], "range_without_RPBE": [2.0, 1.6, 1.4]}}, "backward": {"rev-vdW-DF2_zero_point_change_to_the_top_eV": 0.0, "rev-vdW-DF2_prefactor_over_the_top_at_300_°C_per_s": "1.5e+12", "log10_rate_constant_per_s": {"rev-vdW-DF2": [10.9, 11.2, 11.3], "r²SCAN+rVV10": [10.4, 10.7, 11.0], "optB88-vdW": [11.4, 11.6, 11.7], "RPBE": [10.2, 10.6, 10.8], "range": [1.2, 1.0, 0.9], "range_without_RPBE": [1.0, 0.9, 0.7]}}}, "in_rev-vdW-DF2": {"apart": {"SiI3*": "I to 1 Ru (×2); Si to 1 Ru", "I*": "I to 2 Ru", "SiI2*": "I to 1 Ru (×2); Si to 1 Ru"}, "along_the_path": {"before": {"eV_against_the_top_on_the_structures_mesh": -0.02, "parting_Si2–I4_Å": 2.9, "bonded": "I to 1 Ru (×3); Si to 1 Ru"}, "top": {"eV_against_the_top_on_the_structures_mesh": 0.0, "parting_Si2–I4_Å": 3.5, "bonded": "I to 1 Ru (×3); Si to 1 Ru"}, "after": {"eV_against_the_top_on_the_structures_mesh": -0.18, "parting_Si2–I4_Å": 4.67, "bonded": "I to 1 Ru (×2); Si to 1 Ru; I to 2 Ru"}}, "at_the_top": {"bonds_to_the_slab_Å": {"I1–Ru(s)": [2.78], "Si2–Ru(s)": [2.37], "I3–Ru(s)": [2.78], "I4–Ru(s)": [2.74]}, "own_bonds_Å": {"I1–Si2": 2.9, "Si2–I3": 2.79}, "bader_charge_e": -0.22, "bader_charges_e": {"I1": -0.25, "Si2": 0.61, "I3": -0.28, "I4": -0.3}, "work_function_eV": {"clean": 5.14, "with_it": 5.13}, "d_band_centre_of_the_bonded_atoms_when_clean_eV": -1.33, "largest_move_of_a_slab_atom_Å": 0.12, "wavenumbers_cm-1": "26i 23 26 37 52 64 100 104 115 147 168 262", "structure_Å": "I1 0.00 0.00 2.63; Si2 2.32 -1.69 2.25; I3 1.07 -4.15 2.73; I4 4.66 0.88 2.61; Ru(s) -0.58 0.45 -0.04; Ru(s) 2.76 -1.92 -0.06; Ru(s) 1.12 -4.35 -0.04; Ru(s) 4.53 0.47 -0.09"}}, "run_times": ["a search for a fragment's poses with the learned potential PET-MAD (68 atoms): 234 s on 16 vCPUs (AMD EPYC).", "a search for a step's saddles with the learned potential PET-MAD (68 atoms): 510 s on 16 vCPUs (AMD EPYC).", "rev-vdW-DF2 search for a saddle and its ends in our DFT code, with the learned potential PET-MAD choosing the steps, 2 runs (68 atoms): 157 to 393 s each on 16 vCPUs (AMD EPYC).", "rev-vdW-DF2 relaxation of a slab in our DFT code (64 atoms): 22 s on 16 vCPUs (AMD EPYC).", "rev-vdW-DF2 single point on a slab in our DFT code, with a search for lower electronic states, 3 runs (64 to 68 atoms): 13 to 164 s each on 16 vCPUs (AMD EPYC).", "r²SCAN+rVV10 single point on a slab in our DFT code, with a search for lower electronic states, 2 runs (64 to 68 atoms): 79 to 99 s each on 16 vCPUs (AMD EPYC).", "optB88-vdW single point on a slab in our DFT code, with a search for lower electronic states, 2 runs (64 to 68 atoms): 22 to 38 s each on 16 vCPUs (AMD EPYC).", "RPBE single point on a slab in our DFT code, with a search for lower electronic states, 2 runs (64 to 68 atoms): 19 to 28 s each on 16 vCPUs (AMD EPYC).", "searches for saddles and their ends with a learned potential, and not DFT (68 atoms): 8 s on one shared H100.", "rev-vdW-DF2 force constants of an adsorbate by finite differences in our DFT code (68 atoms): 229 s on 16 vCPUs (AMD EPYC)."]}